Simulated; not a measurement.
{"formula": "Pb2O3", "space_group": "Cmcm", "property": "effective masses", "method": {"name": "r²SCAN+rVV10 without spin–orbit coupling or phonons, as the bare bands' conductivity masses, averaged over each edge's carriers at 300 K", "program": "The DFT code and BoltzTraP2 26.3.1", "known_error": "In our tests against HSE06 with spin–orbit coupling, r²SCAN's mean masses were 8% off for the electrons of 12 semiconductors and 13% off for the holes of nine, which were mostly too light."}, "notes": ["A carrier's mass is the harmonic mean over directions.", "The distance to the next band is the least at one k-point, among the states within 0.1 eV of the edge.", "Coordinates of k are in the reciprocal axes of the conventional cell.", "The remaining notes are on the crystal's structure and ground state.", "The gap in r²SCAN+rVV10 is typically 20 to 30% too narrow, by our tests."], "caution": "The crystal's structure or ground state is in some doubt; see the notes after the results.", "values": {"electron_mass_mₑ": 0.53, "electron_masses_by_direction_mₑ": {"along b": 0.42, "along c": 0.61, "along a": 0.62}, "electron_density_of_states_mass_mₑ": 0.52, "effective_density_of_conduction_states_at_300_K_per_cm3": 9.4e+18, "conduction_bottom_at": "zone-boundary point k = (0, 1, 0)", "distance_to_the_next_conduction_band_eV": 1.37, "hole_mass_mₑ": 1.8, "hole_masses_by_direction_mₑ": {"along a": 1.2, "along c": 1.6, "along b": 4.6}, "hole_density_of_states_mass_mₑ": 3.1, "effective_density_of_valence_states_at_300_K_per_cm3": 1.4e+20, "valence_top_at": "near k = (0.17, 0, 0)", "distance_to_the_next_valence_band_eV": 0.0}, "structure": {"cell": {"a": 3.341, "b": 11.045, "c": 8.15}, "sites": [["Pb", "4a", 0, 0, 0], ["Pb", "4c", 0, 0.2707, 0.25], ["O", "4c", 0, 0.9247, 0.25], ["O", "8f", 0, 0.3729, 0.5358]], "relaxed_in": "r²SCAN+rVV10", "starting_structure": "a calculated one from the Alexandria database"}, "ground_state": {"method": "r²SCAN+rVV10", "program": "dft", "energy_above_hull_meV_per_atom": 16, "magnetic_order": "none"}, "notes_on_the_results": {"notes": ["The remaining notes are on the crystal's structure and ground state.", "The crystal lies 16 meV per atom above another structure of this formula, one from the Materials Project in space group P2_1/c."]}, "run_times": {"this_property": ["r²SCAN+rVV10 single point with band energies, 2 runs (10 atoms, 81 k-points): 7 s (bands at 1 k-point) and 12 s (bands at 81 k-points) on 4 vCPUs (AMD EPYC).", "r²SCAN+rVV10 single point with band energies, 4 runs (10 atoms, 81 k-points): from 6 s (bands at 279 k-points) to 8 s (bands at 320 k-points) on 16 vCPUs (AMD EPYC), summing to 27 s.", "BoltzTraP2, band interpolation and Boltzmann transport (10 atoms, 3 bands, 561 irreducible k-points): 7 s on 4 vCPUs (AMD EPYC).", "Together these used 8.9 vCPU-minutes."]}}